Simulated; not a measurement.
{"formula": "Sc4In2O9", "space_group": "P-3c1", "property": "point defect", "of": {"defect": "Sn on In's site"}, "method": {"name": "HSE06 supercell at one k-point, with the atoms held where r²SCAN left them after a search in PBEsol, and corrected for its size", "program": "VASP 6.6.1, with our DFT code for the band gap and the permittivities, and pydefect 0.10.1 for the correction"}, "notes": ["Charges from +1 to −1 were calculated, in a supercell of 120 atoms whose images lie 10.8 Å apart. There, at one mean-value k-point, away from Γ, VASP relaxed eleven defect structures with PBEsol, and then, with r²SCAN, the best at each charge that the defect held. A relaxation stops, often at its first step in the second functional, once it is predicted to gain under 4 meV more in the first or 8 meV in the second, and that gain is counted. One that runs out of steps may have up to 50 meV left. The size correction (after Kumagai and Oba) uses a static permittivity of 15.8 to 17.3 by axis.", "Only the nearest neighbours are listed, so longer bonds may be left out.", "The remaining notes are on the crystal's structure and ground state.", "The gap in r²SCAN is typically 20 to 30% too narrow, by our tests."], "caution": "Some of these results are doubtful; see the notes after them.", "structure": {"cell": {"a": 5.382, "c": 14.412}, "sites": [["Sc", "4d", "1/3", "2/3", 0.022], ["Sc", "4d", "1/3", "2/3", 0.3116], ["In", "4c", 0, 0, 0.1426], ["O", "6f", 0.3069, 0, 0.25], ["O", "12g", 0.0339, 0.3764, 0.9177]], "relaxed_in": "r²SCAN", "starting_structure": "a calculated one from the Alexandria database"}, "values": {"host_band_gap_eV": 5.43, "stable_charges": [1, -1], "transition_levels": [{"charges": "+1/-1", "above_valence_band_eV": 4.36, "below_conduction_band_eV": 1.07}]}, "ground_state": {"method": "r²SCAN", "program": "our DFT code", "energy_above_hull_meV_per_atom": 45, "magnetic_order": "none"}, "notes_on_the_results": {"notes": ["VASP then ran HSE06 on four of the defect's structures and on the perfect cell, with the atoms held. Those are the states that were stable in r²SCAN or might become so, and the hybrid hasn't tested any other charge. The valence-band top is the perfect cell's highest level, moved by r²SCAN's step from its k-point to the true top, and the gap of 5.4 eV is HSE06's by our DFT code.", "As the Fermi level rises through the gap, the defect's charge goes from +1 to −1. (+1/−1) lies 4.36 eV above the valence-band top and 1.07 eV below the conduction-band bottom. It takes more than one electron at once (negative U), and there the charge 0 lies 0.39 eV higher.", "Counting from the valence-band top, the study from r²SCAN's energies, in the same gap, has (+1/0) at 4.29 eV; (0/−1) at 4.33 eV. That study's energy at a charge of 0 isn't plain r²SCAN's, whose self-interaction tends to spread a carrier. The trapped electron's energy is taken from its orbital, as calculated in the same structure without that carrier. Not all of that study's levels are settled.", "At a charge of +1, it has 6 O at 2.06 to 2.15 Å, where In had 6 O at 2.13 to 2.26 Å. At a charge of −1, it has 6 O at 2.31 to 2.50 Å, where In had 6 O at 2.13 to 2.26 Å.", "With self-interaction taken out, the study in r²SCAN traps an electron 1.14 eV from the conduction-band bottom, at a charge of 0. Methods can differ by half an eV or more on such a carrier, even on one structure.", "HSE06 often makes so wide a gap too narrow, by a few tenths of an eV or, in the widest, by over 2 eV, so levels may lie further from one edge or both than is given, and one just inside the true gap may be missed."], "on_the_method": {"known_error": "Twenty donors' levels were 0.13 eV from measured ones on average, but the eight deeper than 0.1 eV were 0.3 off and the worst 1.2."}}, "run_times": {"this_property": ["Our DFT code, r²SCAN single point (30 atoms, 36 k-points): 14 s on 4 vCPUs (Intel Xeon).", "Our DFT code, HSE06 single point (30 atoms, 36 k-points): 87 s on 16 vCPUs (AMD EPYC).", "Our DFT code, r²SCAN single point with band energies (30 atoms, 72 k-points, bands at 4 k-points): 19 s on 4 vCPUs (AMD EPYC).", "Our DFT code, r²SCAN DFPT Γ-point phonons, permittivity and Born charges with their ground state (30 atoms, 36 k-points, further k-points of its own for the field's response): 64 s on 16 vCPUs (AMD EPYC).", "pydefect, finite-size charge corrections, 18 runs: 2 to 3 s each on 4 vCPUs, summing to 44 s.", "Its runs, timed or not, include those on the perfect crystal, and the semilocal search for the defect's structures."]}}